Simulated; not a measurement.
{"material": "amorphous Si₅₇N₄₃ at 2.510 g/cm³", "nominal_atomic_percent": {"N": 43.0, "Si": 57.0}, "how_its_cells_were_made": "Learned potentials (NEPs) cooled 6 melts of about 100 atoms (starting temperature 3600 to 4000 K) at 6.3 to 6.9 K/ps, at the stated density. Of several coolings of each, the amorphous one of lowest energy was annealed by the learned potential PET-MAD. The amorphous ones were 6 from NEP89. VASP, in r²SCAN+rVV10 without spin, then relaxed each glass's atoms at 0 K. Springs hindered gas molecules from forming while it was hot. The density is an input. So fast a quench leaves far more dangling bonds than a real film has, and the composition may really crystallise or unmix.", "cell": "Number 2 of 6. One cell's values scatter about the glass's.", "atoms_in_the_cell": {"N": 44, "Si": 58}, "structure": {"method": "A learned potential's quench, last relaxed in r²SCAN+rVV10 by our DFT code.", "cubic_cell_side_angstrom": 11.41, "positions_angstrom": {"N": [[10.89, 3.07, 2.18], [10.65, 9.94, 10.18], [5.66, 1.6, 2.62], [1.17, 1.92, 0.28], [10.8, 9.34, 3.79], [11.19, 4.28, 11.0], [9.23, 5.97, 9.25], [10.13, 0.61, 8.94], [8.05, 10.67, 10.38], [3.92, 0.63, 4.6], [1.04, 2.58, 8.98], [2.63, 0.48, 9.7], [9.67, 0.19, 4.83], [8.79, 7.36, 3.38], [6.93, 1.89, 11.39], [8.27, 2.64, 2.42], [8.02, 9.95, 3.15], [6.85, 3.5, 4.67], [0.2, 0.26, 2.41], [5.98, 0.72, 9.08], [5.1, 10.81, 6.77], [9.28, 4.71, 4.11], [9.74, 5.52, 1.55], [8.39, 2.22, 6.52], [4.02, 2.74, 8.93], [8.44, 3.96, 11.13], [2.45, 10.84, 0.77], [5.7, 11.09, 0.42], [8.3, 5.03, 6.79], [2.57, 4.19, 10.77], [5.45, 4.21, 10.86], [11.15, 1.75, 6.66], [6.94, 3.25, 8.72], [9.77, 1.2, 0.36], [3.97, 1.92, 0.26], [9.77, 3.36, 8.67], [5.41, 2.05, 6.64], [10.3, 8.81, 1.41], [1.1, 0.04, 4.9], [2.63, 1.15, 6.99], [6.94, 0.7, 4.75], [5.53, 10.0, 4.09], [7.69, 9.69, 6.0], [0.63, 10.61, 7.51]], "Si": [[9.65, 11.36, 10.47], [6.33, 5.33, 2.12], [4.2, 0.82, 6.27], [1.61, 10.59, 2.21], [5.14, 5.83, 0.2], [1.02, 0.56, 6.5], [1.89, 9.38, 7.64], [11.27, 1.56, 1.35], [4.02, 3.29, 10.58], [8.67, 8.95, 7.35], [10.88, 2.06, 8.35], [8.73, 7.22, 10.43], [6.72, 0.28, 10.55], [9.36, 8.91, 2.88], [3.3, 10.29, 9.3], [3.82, 7.24, 8.85], [0.32, 5.8, 7.1], [9.81, 1.79, 5.54], [4.72, 7.61, 6.61], [2.57, 1.78, 8.59], [6.88, 2.1, 5.7], [6.9, 3.46, 10.41], [11.08, 11.02, 4.01], [9.87, 6.06, 3.2], [5.35, 9.36, 0.74], [7.12, 6.87, 3.75], [1.11, 3.28, 10.57], [9.8, 4.48, 9.96], [5.67, 7.8, 10.34], [6.66, 3.08, 2.98], [11.17, 4.63, 1.36], [8.52, 2.31, 0.77], [5.37, 1.27, 0.98], [5.44, 10.56, 8.46], [8.12, 10.81, 4.7], [2.54, 0.9, 11.35], [9.65, 3.12, 3.47], [2.78, 8.73, 5.51], [0.36, 8.63, 2.42], [10.56, 8.46, 11.15], [8.25, 5.57, 0.73], [0.73, 6.34, 3.01], [2.97, 5.9, 10.77], [3.07, 9.35, 11.39], [5.88, 9.57, 5.84], [1.42, 7.63, 10.92], [5.57, 2.23, 8.33], [2.64, 10.82, 4.3], [6.45, 9.07, 2.97], [3.86, 6.66, 4.7], [1.37, 7.38, 8.53], [5.48, 0.35, 3.89], [10.6, 10.38, 8.42], [1.58, 6.55, 5.22], [9.38, 6.35, 7.48], [7.83, 4.94, 5.09], [7.44, 9.19, 9.38], [8.35, 3.51, 7.68]]}}, "density": {"method": "It's an input.", "g_per_cm3": 2.51}, "pressure": {"method": "The static pressure at that density, in r²SCAN+rVV10 by our DFT code.", "known_error": "It was within 1.5 GPa of VASP's in 19 films. It depends on the quench, and isn't a prediction of a deposited film's stress.", "gpa": -3.3}, "thermal_conductivity": {"method": "Calculated by the harmonic theory of Allen and Feldman, in r²SCAN+rVV10 without spin, by our plane-wave PAW DFT code. That relaxed the cell's atoms again at its volume, to 0.003 eV/Å, and found its force constants by perturbation theory, at 500 eV and the k-point (¼, ¼, ¼). They were interpolated to 4×4×4 wavevectors. The long-ranged forces of the Born charges are left out in this cell, and the levels there are smeared by 0.05 eV. A mode's diffusivity sums its couplings to the others by the heat flux, and we gave that sum's delta function a Gaussian's standard deviation of 1.5 meV, which is four spacings of the lower half of the modes. The modes have Bose–Einstein statistics, and the structure is frozen at every temperature. Anharmonicity, the long free paths of sound waves, any electrons' heat and a film's interfaces are left out.", "known_error": "It failed its check, and can read far too low. For 17 films of silicon nitride, silicon and carbon at room temperature, it gave a median 0.7 of the measured value, and 0.4 to 1.0 for eight in ten. It told them apart no better than one constant does. Hydrogenated silicon came out at a third of the measured value, and a bulk diamond-like carbon at under a tenth. Three carbon films read 0.8 to 1.5 at room temperature, and 0.4 to 0.9 at 100 K.", "cautions": ["Some of these results are doubtful; see the notes after them."], "at_300_k_w_per_m_k": 0.945, "along_x_y_and_z_at_300_k_w_per_m_k": [1.01, 0.781, 1.04], "by_temperature_w_per_m_k": {"100 K": 0.41, "150 K": 0.621, "200 K": 0.769, "250 K": 0.872, "300 K": 0.945, "400 K": 1.04, "500 K": 1.09, "600 K": 1.12}, "notes_on_the_results": {"cautions": ["In this cell, halving or doubling the Gaussian changes the value at 100 K by 15%.", "Its response to a field was very uneven, or off by over 10% by the program's estimate, so it was run again without the field."]}}, "run_times": ["r²SCAN+rVV10 relaxation, perturbation theory with a field and Allen–Feldman sums in our DFT code (102 atoms): 747 s on 16 vCPUs (AMD EPYC).", "r²SCAN+rVV10 relaxation, perturbation theory and Allen–Feldman sums in our DFT code (102 atoms): 726 s on 16 vCPUs (AMD EPYC)."]}